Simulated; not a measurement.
{"formula": "MnPd3Al", "space_group": "Cmcm", "property": "magnetic ground state among collinear orders", "method": {"name": "r²SCAN", "program": "dft", "known_error": "On metals of V to Ni other than oxides and halides in our tests, it told rightly whether a magnet has a net moment or is an antiferromagnet in 82 of 96, made strong magnets' net moments 14% too large on average, and gave moments to 13 of 22 that have no magnetic order. Its competing phases and elements may have used any of our builds. Put on one zero, their energies agreed within 0.13 meV per atom in nine of ten, but about one magnetic run in fifty ended in another state."}, "notes": ["The moments are spins alone, and a site's is that within a sphere whose radius is about 0.4 of its atom's shortest bond.", "A label such as Pd2 counts that element's sites, in the structure's order.", "Plain r²SCAN's moments in the antiferromagnetic metals that we tested were about right where the measured ones are large, but 1 to 2 μB too high where those are about 2 μB or less. Plain r²SCAN also gives moments, small or large, to many metals that have no magnetic order."], "caution": "Some of these results are doubtful; see the notes after them.", "structure": {"cell": {"a": 4.288, "b": 15.927, "c": 4.274}, "sites": [["Mn", "4c", 0, 0.15, 0.25], ["Pd", "4c", 0, 0.5591, 0.25], ["Pd", "4c", 0, 0.7498, 0.25], ["Pd", "4c", 0, 0.9415, 0.25], ["Al", "4c", 0, 0.3522, 0.25]], "relaxed_in": "r²SCAN", "starting_structure": "a calculated one from the Alexandria database"}, "values": {"magnetic_order": "antiferromagnetic", "kind_of_order_is_decided_in_this_method": true, "net_moment_μB_per_formula_unit": 0.0, "site_moments_μB": {"Mn": [4.03, -4.03], "Pd2": [0.07, -0.07], "Pd3": [0.1, -0.1]}, "list_of_orders": [{"order": "the ground state's order (spins opposed in half of the Mn–Mn pairs at 4.26 Å, half at 4.39 Å and none at 5.28 Å)", "energy_meV_per_magnetic_atom": -1.4}, {"order": "spins opposed in none of the Mn–Mn pairs at 4.26 Å, all at 4.39 Å and all at 5.28 Å", "energy_meV_per_magnetic_atom": -0.9}, {"order": "spins opposed in none of the Mn–Mn pairs at 4.26 Å, none at 4.39 Å and all at 5.28 Å", "energy_meV_per_magnetic_atom": -0.6}, {"order": "parallel spins", "energy_meV_per_magnetic_atom": 0}, {"order": "spins opposed in all of the Mn–Mn pairs at 4.26 Å, half at 4.39 Å and half at 5.28 Å", "energy_meV_per_magnetic_atom": 22}]}, "ground_state": {"method": "r²SCAN", "program": "dft", "energy_above_hull_meV_per_atom": 60}, "notes_on_the_results": {"notes": ["By their coarse meshes of k-points, the list's energies can be several meV off.", "Spins are opposed in half of the Mn–Mn pairs at 4.28 Å and in half at 4.40 Å. The spins form (110) layers 1.2 to 2.9 Å apart, two up and two down.", "This is the lowest state found from nine collinear starts. The list's distances and energies, per Mn, are from rougher runs with fewer k-points, on the structure relaxed from parallel spins. With the two compared states relaxed and with the full k-points, this state lies 11.8 meV per Mn below parallel spins. The list leaves out further states, from +3.5 up.", "By our own fit to the orders' energies, the couplings compete. So a non-collinear order, which this search leaves out, is likely to be lower.", "In its magnetic order, a distortion shifts atoms by up to 0.01 Å, which is averaged out in the structure that is given."]}}